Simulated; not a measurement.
{"formula": "SrLaN2", "space_group": "C2/m", "property": "electric field gradients and quadrupole couplings", "method": {"name": "r²SCAN", "program": "dft", "known_error": "In our tests on 74 crystals, none a known magnet or with a U, 83 quadrupole couplings lay typically 10% from the measured ones, but small ones can be far off, and in four salts with nearly degenerate d orbitals Fe's Mössbauer splittings were mostly 1.6 to 3 times too large."}, "notes": ["The gradients are for atoms at rest. Vzz is the tensor's principal value of largest size. A coupling is the size of eQVzz/h, for the isotope's tabulated quadrupole moment Q (Stone, IAEA, INDC(NDS)-0833, 2021). A site's number counts its element's sites in the structure's order.", "The gradients are those of the magnetic state, whose order, uneven filling of the orbitals or slight distortion can give a site a gradient or an asymmetry that the structure's symmetry forbids. Where it makes a site's atoms differ, the largest is given. An NQR line leaves out the hyperfine field of that order, which would split it."], "caution": "Some of these results are doubtful; see the notes after them.", "structure": {"cell": {"a": 12.875, "b": 3.727, "c": 6.627, "beta": 92.62}, "sites": [["Sr", "4i", 0.1293, 0, 0.4124], ["La", "4i", 0.3595, 0, 0.1129], ["N", "4i", 0.24, 0, 0.7769], ["N", "4i", 0.4759, 0, 0.4081]], "relaxed_in": "r²SCAN", "starting_structure": "a calculated one, made by putting other elements into a structure from the Materials Project or the Crystallography Open Database and relaxing it with the learned potential PET-OMat"}, "values": {"sites": {"Sr": {"Vzz_1e21_V_per_m2": 2.65, "asymmetry": 0.6, "isotope": "87Sr", "quadrupole_coupling_size_MHz": 19.5, "highest_NQR_line_MHz": 3.16}, "La": {"Vzz_1e21_V_per_m2": -24.3, "asymmetry": 0.31, "isotope": "139La", "quadrupole_coupling_size_MHz": 121, "highest_NQR_line_MHz": 25.7}, "N1": {"Vzz_1e21_V_per_m2": 0.51, "asymmetry": 0.21, "Vzz_axis": "at 56° to its shortest bond (to La)", "isotope": "14N", "quadrupole_coupling_size_MHz": 0.251, "highest_NQR_line_MHz": 0.202}, "N2": {"Vzz_1e21_V_per_m2": 3.67, "asymmetry": 0.08, "Vzz_axis": "towards a neighbouring N", "isotope": "14N", "quadrupole_coupling_size_MHz": 1.81, "highest_NQR_line_MHz": 1.4}}}, "ground_state": {"method": "r²SCAN", "program": "dft", "energy_above_hull_meV_per_atom": 43, "magnetic_order": "ferrimagnetic"}, "notes_on_the_results": {"notes": ["By Löwdin's projections, N1's p orbital along the axis of Vzz holds 1.37 electrons, and the two across it 1.37 each on average; N2's p orbital along the axis of Vzz holds 1.14 electrons, and the two across it 1.39 each on average. These counts move charge from anions to cations, so they compare only between sites with like neighbours, and to about 0.03 electron. In our tests such counts followed large changes of a gradient, but not always those of about 10%.", "At Sr and La, a coarser mesh of k-points may change the gradient by up to a quarter, or by 0.04 × 10²¹ V/m² where it is small.", "The remaining notes are on the crystal's structure and ground state.", "DFT often gives a metal weak moments that the real one lacks, so this one's may not be real.", "The ground state's bands, in r²SCAN, touch or overlap only slightly, and that functional can close a real gap."]}, "run_times": {"this_property": ["r²SCAN single point with electric field gradients, 2 runs (8 atoms, spin-polarised): 76 s (1,250 k-points) and 2.4 min (2,700 k-points) on 16 vCPUs.", "r²SCAN single point (8 atoms, 600 k-points, spin-polarised): 43 s on 16 vCPUs (AMD EPYC).", "Together these used 70 vCPU-minutes."]}}